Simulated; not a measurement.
{"material": "amorphous Al₀.₅Pr₀.₅O₁.₂₉N₀.₁₄ on 4H-SiC", "family": "amorphous insulators on GaN and silicon carbide", "design": {"channel": "4H-SiC", "host": "Al", "guest": "Pr", "share": 0.5, "nitrogen": 0.1}, "what": "one periodic stack of amorphous Al₀.₅Pr₀.₅O₁.₂₉N₀.₁₄ and 4H-SiC(0001), with two interfaces", "formula": "Al21Pr21C120H24N8O63Si120", "method": "Quenched from the melt with the learned potential PET-MAD, and partly relaxed in r²SCAN (our DFT code) with the channel's inner planes held. The barriers use this stack's line-up, HSE06 edges for the channel, and dielectric-dependent PBE0 edges for the vibrating glass. The channel is two mirrored halves, whose backs are capped with hydrogen and face each other across a gap.", "check_against_measurements": {"summary": "Barriers for holes were compared with 18 photoemission values from three groups, mostly of simple oxides on GaN. A change of insulator within one group's values was 0.63 eV off, against 1.03 eV for predicting no change, but among the metal oxides alone it was hardly better than predicting no change. Barriers for electrons failed the same check (1.6 eV off, no better than no change), and oxynitrides, the interface's own dipole and the other properties are unchecked.", "properties": {"barrier for holes": {"bar": "missed, with an error in a change of 0.63 eV, where 0.5 was allowed and predicting no change gives 1.03", "least_change_taken_as_resolved": "0.65 eV"}}, "failed": {"barrier for electrons": "an error in a change of 1.63 eV, against a bar of 0.50 and 1.60 for predicting no change"}}, "known_limit": "Against 12 measured cases on GaN and SiC, ten of this method's conduction edges were within about 0.8 eV, as often high as low. MgO's was about 3 eV too low, and that of an oxide of Al and Ti 1.5 eV too high. So a change in the barrier for electrons between insulators was no better than predicting none. Where our DFT code holds a lanthanide's 4f shell in the core, it uses pslibrary's PAW files with an added f projector. That projector was set by agreement with VASP, so a repeat in VASP isn't wholly independent.", "caveats": ["The learned potential treated Pr as La. DFT has Pr with its 4f shell in the core, so the edges leave out any 4f levels.", "By our own rule, a cell is partly crystallised if its cations' strongest Bragg peak is over half a perfect crystal's. Glassy ones have 0.15 to 0.4 of it, and some lie between.", "The hybrid's gaps of these glasses can miss those of real films by about 2 eV either way. Silica's is 9.9 eV against a measured 8.9 (Afanas'ev and Stesmans, 2000), and MgO's barriers on GaN are 2.3 eV for holes and 0.1 for electrons, against a measured 1.2 and 2.8 (Supardan and colleagues, 2019)."], "against_photoemission": "This very pair wasn't compared. In the check's Al₂O₃ on 4H-SiC, the insulator's conduction edge over the channel's valence edge is 0.82 eV below one group's measured value, and the barrier for holes is 0.71 eV above one group's measured value. In the check's Al₂Hf₂O₇ on 4H-SiC, the insulator's conduction edge over the channel's valence edge is 0.24 eV below one group's measured value, and the barrier for holes is 1.01 eV above one group's measured value. Nitrogen moves the valence edge, and this design may miss by another amount.", "quench_ps": 13.8, "partly_crystallised": false, "strongest_bragg_peak_of_the_cations": 0.175, "barriers_ev": {"electrons": 0.35, "holes": 1.643}, "r2scan_gap_at_one_k_point_ev": 1.63, "largest_force_left_ev_angstrom": 0.087, "structure_from_learned_potential": {"lattice_angstrom": [[9.228, 5.328, 0.0], [-9.228, 5.328, 0.0], [0.0, 0.0, 46.618]], "sites_fractional": [["Si", 0.0054, 0.5008, 0.5876], ["Si", 0.1733, 0.8278, 0.5885], ["Si", 0.0055, 0.0013, 0.5899], ["Si", 0.1715, 0.3373, 0.5859], ["Si", 0.3372, 0.6671, 0.5848], ["Si", 0.3348, 0.1682, 0.5876], ["Si", 0.5026, 0.5023, 0.5863], ["Si", 0.6711, 0.841, 0.5899], ["Si", 0.5027, 0.0054, 0.5882], ["Si", 0.6658, 0.3388, 0.5873], ["Si", 0.8425, 0.6691, 0.5917], ["Si", 0.8432, 0.1744, 0.5867], ["C", 0.1695, 0.6652, 0.5729], ["C", 0.3353, 0.0002, 0.5752], ["C", 0.1678, 0.1671, 0.5745], ["C", 0.3382, 0.5018, 0.5724], ["C", 0.5047, 0.8387, 0.5748], ["C", 0.5002, 0.3351, 0.5731], ["C", 0.6735, 0.6724, 0.577], ["C", 0.8384, 0.0027, 0.5752], ["C", 0.6706, 0.171, 0.575], ["C", 0.8371, 0.5024, 0.5753], ["C", 0.0063, 0.8344, 0.5762], ["C", 0.0052, 0.3368, 0.5732], ["Si", 0.1664, 0.6664, 0.5332], ["Si", 0.3335, 0.9997, 0.5341], ["Si", 0.1663, 0.166, 0.5339], ["Si", 0.334, 0.4999, 0.5328], ["Si", 0.5013, 0.8347, 0.5339], ["Si", 0.4997, 0.3335, 0.5333], ["Si", 0.6687, 0.6683, 0.5349], ["Si", 0.8342, 0.9999, 0.5343], ["Si", 0.6671, 0.1672, 0.534], ["Si", 0.8339, 0.5009, 0.5344], ["Si", 0.0008, 0.8332, 0.5348], ["Si", 0.0006, 0.3339, 0.5332], ["C", 0.1667, 0.5, 0.5205], ["C", 0.3333, 0.8333, 0.5205], ["C", 0.1667, 1.0, 0.5205], ["C", 0.3333, 0.3333, 0.5205], ["C", 0.5, 0.6667, 0.5205], ["C", 0.5, 0.1667, 0.5205], ["C", 0.6667, 0.5, 0.5205], ["C", 0.8333, 0.8333, 0.5205], ["C", 0.6667, 1.0, 0.5205], ["C", 0.8333, 0.3333, 0.5205], ["C", 0.0, 0.6667, 0.5205], ["C", 0.0, 0.1667, 0.5205], ["Si", 0.1667, 0.5, 0.4798], ["Si", 0.3333, 0.8333, 0.4798], ["Si", 0.1667, 1.0, 0.4798], ["Si", 0.3333, 0.3333, 0.4798], ["Si", 0.5, 0.6667, 0.4798], ["Si", 0.5, 0.1667, 0.4798], ["Si", 0.6667, 0.5, 0.4798], ["Si", 0.8333, 0.8333, 0.4798], ["Si", 0.6667, 1.0, 0.4798], ["Si", 0.8333, 0.3333, 0.4798], ["Si", 0.0, 0.6667, 0.4798], ["Si", 0.0, 0.1667, 0.4798], ["C", 0.1667, 0.6667, 0.4663], ["C", 0.3333, 0.0, 0.4663], ["C", 0.1667, 0.1667, 0.4663], ["C", 0.3333, 0.5, 0.4663], ["C", 0.5, 0.8333, 0.4663], ["C", 0.5, 0.3333, 0.4663], ["C", 0.6667, 0.6667, 0.4663], ["C", 0.8333, 0.0, 0.4663], ["C", 0.6667, 0.1667, 0.4663], ["C", 0.8333, 0.5, 0.4663], ["C", 0.0, 0.8333, 0.4663], ["C", 0.0, 0.3333, 0.4663], ["Si", 0.1667, 0.6667, 0.4258], ["Si", 0.3333, 0.0, 0.4258], ["Si", 0.1667, 0.1667, 0.4258], ["Si", 0.3333, 0.5, 0.4258], ["Si", 0.5, 0.8333, 0.4258], ["Si", 0.5, 0.3333, 0.4258], ["Si", 0.6667, 0.6667, 0.4258], ["Si", 0.8333, 0.0, 0.4258], ["Si", 0.6667, 0.1667, 0.4258], ["Si", 0.8333, 0.5, 0.4258], ["Si", 0.0, 0.8333, 0.4258], ["Si", 0.0, 0.3333, 0.4258], ["C", 1.0, 0.5, 0.4124], ["C", 0.1667, 0.8333, 0.4124], ["C", 0.0, 0.0, 0.4124], ["C", 0.1667, 0.3333, 0.4124], ["C", 0.3333, 0.6667, 0.4124], ["C", 0.3333, 0.1667, 0.4124], ["C", 0.5, 0.5, 0.4124], ["C", 0.6667, 0.8333, 0.4124], ["C", 0.5, 1.0, 0.4124], ["C", 0.6667, 0.3333, 0.4124], ["C", 0.8333, 0.6667, 0.4124], ["C", 0.8333, 0.1667, 0.4124], ["Si", 1.0, 0.5, 0.3718], ["Si", 0.1667, 0.8333, 0.3718], ["Si", 0.0, 0.0, 0.3718], ["Si", 0.1667, 0.3333, 0.3718], ["Si", 0.3333, 0.6667, 0.3718], ["Si", 0.3333, 0.1667, 0.3718], ["Si", 0.5, 0.5, 0.3718], ["Si", 0.6667, 0.8333, 0.3718], ["Si", 0.5, 1.0, 0.3718], ["Si", 0.6667, 0.3333, 0.3718], ["Si", 0.8333, 0.6667, 0.3718], ["Si", 0.8333, 0.1667, 0.3718], ["C", 0.1667, 0.6667, 0.3583], ["C", 0.3333, 0.0, 0.3583], ["C", 0.1667, 0.1667, 0.3583], ["C", 0.3333, 0.5, 0.3583], ["C", 0.5, 0.8333, 0.3583], ["C", 0.5, 0.3333, 0.3583], ["C", 0.6667, 0.6667, 0.3583], ["C", 0.8333, 0.0, 0.3583], ["C", 0.6667, 0.1667, 0.3583], ["C", 0.8333, 0.5, 0.3583], ["C", 0.0, 0.8333, 0.3583], ["C", 0.0, 0.3333, 0.3583], ["H", 0.1667, 0.6667, 0.3353], ["H", 0.3333, 0.0, 0.3353], ["H", 0.1667, 0.1667, 0.3353], ["H", 0.3333, 0.5, 0.3353], ["H", 0.5, 0.8333, 0.3353], ["H", 0.5, 0.3333, 0.3353], ["H", 0.6667, 0.6667, 0.3353], ["H", 0.8333, 0.0, 0.3353], ["H", 0.6667, 0.1667, 0.3353], ["H", 0.8333, 0.5, 0.3353], ["H", 0.0, 0.8333, 0.3353], ["H", 0.0, 0.3333, 0.3353], ["Si", 0.9992, 0.4991, 0.0021], ["Si", 0.158, 0.8244, 0.001], ["Si", 0.0001, 0.9997, 0.9999], ["Si", 0.1617, 0.3313, 0.9986], ["Si", 0.3281, 0.6638, 0.9965], ["Si", 0.3322, 0.1716, 0.0001], ["Si", 0.5065, 0.5074, 0.9984], ["Si", 0.6683, 0.8378, 0.0019], ["Si", 0.4916, 0.0021, 1.0], ["Si", 0.6609, 0.3303, 0.9994], ["Si", 0.8334, 0.6706, 0.0006], ["Si", 0.8264, 0.1667, 0.0006], ["C", 0.167, 0.6638, 0.0141], ["C", 0.3252, 0.9988, 0.0136], ["C", 0.1644, 0.168, 0.0136], ["C", 0.3321, 0.5, 0.0115], ["C", 0.4954, 0.8329, 0.012], ["C", 0.4995, 0.3369, 0.0135], ["C", 0.6685, 0.6708, 0.0146], ["C", 0.8344, 0.0036, 0.0141], ["C", 0.6607, 0.1656, 0.0141], ["C", 0.8309, 0.5007, 0.0129], ["C", 0.9975, 0.8331, 0.0145], ["C", 0.9969, 0.3315, 0.0137], ["Si", 0.1673, 0.6659, 0.0542], ["Si", 0.332, 0.0002, 0.0539], ["Si", 0.1665, 0.1672, 0.0538], ["Si", 0.3332, 0.5001, 0.0528], ["Si", 0.4984, 0.8326, 0.0533], ["Si", 0.4999, 0.3342, 0.0537], ["Si", 0.667, 0.6671, 0.0544], ["Si", 0.8339, 0.0007, 0.0542], ["Si", 0.6653, 0.1662, 0.0541], ["Si", 0.8332, 0.5001, 0.0539], ["Si", 0.9996, 0.8337, 0.0544], ["Si", 0.9999, 0.3332, 0.0541], ["C", 0.1667, 0.5, 0.0674], ["C", 0.3333, 0.8333, 0.0674], ["C", 0.1667, 1.0, 0.0674], ["C", 0.3333, 0.3333, 0.0674], ["C", 0.5, 0.6667, 0.0674], ["C", 0.5, 0.1667, 0.0674], ["C", 0.6667, 0.5, 0.0674], ["C", 0.8333, 0.8333, 0.0674], ["C", 0.6667, 1.0, 0.0674], ["C", 0.8333, 0.3333, 0.0674], ["C", 0.0, 0.6667, 0.0674], ["C", 0.0, 0.1667, 0.0674], ["Si", 0.1667, 0.5, 0.108], ["Si", 0.3333, 0.8333, 0.108], ["Si", 0.1667, 1.0, 0.108], ["Si", 0.3333, 0.3333, 0.108], ["Si", 0.5, 0.6667, 0.108], ["Si", 0.5, 0.1667, 0.108], ["Si", 0.6667, 0.5, 0.108], ["Si", 0.8333, 0.8333, 0.108], ["Si", 0.6667, 1.0, 0.108], ["Si", 0.8333, 0.3333, 0.108], ["Si", 0.0, 0.6667, 0.108], ["Si", 0.0, 0.1667, 0.108], ["C", 0.1667, 0.6667, 0.1216], ["C", 0.3333, 0.0, 0.1216], ["C", 0.1667, 0.1667, 0.1216], ["C", 0.3333, 0.5, 0.1216], ["C", 0.5, 0.8333, 0.1216], ["C", 0.5, 0.3333, 0.1216], ["C", 0.6667, 0.6667, 0.1216], ["C", 0.8333, 0.0, 0.1216], ["C", 0.6667, 0.1667, 0.1216], ["C", 0.8333, 0.5, 0.1216], ["C", 0.0, 0.8333, 0.1216], ["C", 0.0, 0.3333, 0.1216], ["Si", 0.1667, 0.6667, 0.162], ["Si", 0.3333, 0.0, 0.162], ["Si", 0.1667, 0.1667, 0.162], ["Si", 0.3333, 0.5, 0.162], ["Si", 0.5, 0.8333, 0.162], ["Si", 0.5, 0.3333, 0.162], ["Si", 0.6667, 0.6667, 0.162], ["Si", 0.8333, 0.0, 0.162], ["Si", 0.6667, 0.1667, 0.162], ["Si", 0.8333, 0.5, 0.162], ["Si", 0.0, 0.8333, 0.162], ["Si", 0.0, 0.3333, 0.162], ["C", 1.0, 0.5, 0.1754], ["C", 0.1667, 0.8333, 0.1754], ["C", 0.0, 0.0, 0.1754], ["C", 0.1667, 0.3333, 0.1754], ["C", 0.3333, 0.6667, 0.1754], ["C", 0.3333, 0.1667, 0.1754], ["C", 0.5, 0.5, 0.1754], ["C", 0.6667, 0.8333, 0.1754], ["C", 0.5, 1.0, 0.1754], ["C", 0.6667, 0.3333, 0.1754], ["C", 0.8333, 0.6667, 0.1754], ["C", 0.8333, 0.1667, 0.1754], ["Si", 1.0, 0.5, 0.216], ["Si", 0.1667, 0.8333, 0.216], ["Si", 0.0, 0.0, 0.216], ["Si", 0.1667, 0.3333, 0.216], ["Si", 0.3333, 0.6667, 0.216], ["Si", 0.3333, 0.1667, 0.216], ["Si", 0.5, 0.5, 0.216], ["Si", 0.6667, 0.8333, 0.216], ["Si", 0.5, 1.0, 0.216], ["Si", 0.6667, 0.3333, 0.216], ["Si", 0.8333, 0.6667, 0.216], ["Si", 0.8333, 0.1667, 0.216], ["C", 0.1667, 0.6667, 0.2296], ["C", 0.3333, 0.0, 0.2296], ["C", 0.1667, 0.1667, 0.2296], ["C", 0.3333, 0.5, 0.2296], ["C", 0.5, 0.8333, 0.2296], ["C", 0.5, 0.3333, 0.2296], ["C", 0.6667, 0.6667, 0.2296], ["C", 0.8333, 0.0, 0.2296], ["C", 0.6667, 0.1667, 0.2296], ["C", 0.8333, 0.5, 0.2296], ["C", 0.0, 0.8333, 0.2296], ["C", 0.0, 0.3333, 0.2296], ["H", 0.1667, 0.6667, 0.2525], ["H", 0.3333, 0.0, 0.2525], ["H", 0.1667, 0.1667, 0.2525], ["H", 0.3333, 0.5, 0.2525], ["H", 0.5, 0.8333, 0.2525], ["H", 0.5, 0.3333, 0.2525], ["H", 0.6667, 0.6667, 0.2525], ["H", 0.8333, 0.0, 0.2525], ["H", 0.6667, 0.1667, 0.2525], ["H", 0.8333, 0.5, 0.2525], ["H", 0.0, 0.8333, 0.2525], ["H", 0.0, 0.3333, 0.2525], ["Pr", 0.9489, 0.1285, 0.9336], ["Pr", 0.2246, 0.9745, 0.9371], ["O", 0.644, 0.3488, 0.6218], ["O", 0.3391, 0.3467, 0.6634], ["Pr", 0.4476, 0.8396, 0.8221], ["O", 0.4848, 0.4907, 0.6218], ["O", 0.0772, 0.4428, 0.8274], ["O", 0.2421, 0.7306, 0.7911], ["Al", 0.2128, 0.1475, 0.8792], ["Pr", 0.0821, 0.193, 0.6608], ["Pr", 0.7608, 0.7864, 0.8669], ["O", 0.6585, 0.5284, 0.7336], ["Pr", 0.5957, 0.1565, 0.7621], ["Al", 0.3304, 0.9099, 0.7157], ["Al", 0.1768, 0.6331, 0.643], ["O", 0.0042, 0.9948, 0.9652], ["N", 0.2863, 0.5772, 0.6687], ["O", 0.3848, 0.3124, 0.8811], ["Pr", 0.063, 0.848, 0.6594], ["O", 0.4029, 0.7897, 0.7191], ["O", 0.7276, 0.4023, 0.7773], ["O", 0.6824, 0.8428, 0.9667], ["O", 0.219, 0.9876, 0.8782], ["O", 0.3087, 0.5429, 0.9064], ["Al", 0.0349, 0.8974, 0.7251], ["O", 0.7369, 0.0917, 0.9043], ["O", 0.722, 0.9746, 0.8496], ["O", 0.4224, 0.3554, 0.8198], ["O", 0.1527, 0.1395, 0.9144], ["O", 0.4736, 0.0064, 0.9656], ["Pr", 0.3534, 0.3776, 0.9336], ["O", 0.7663, 0.1037, 0.7369], ["Al", 0.2387, 0.6444, 0.9246], ["O", 0.0194, 0.5021, 0.6225], ["O", 0.9054, 0.7349, 0.7055], ["O", 0.4445, 0.0931, 0.7255], ["O", 0.8508, 0.1819, 0.6222], ["N", 0.5336, 0.5331, 0.9626], ["O", 0.0552, 0.5464, 0.9113], ["Al", 0.7162, 0.6423, 0.7031], ["O", 0.7856, 0.3522, 0.7108], ["Pr", 0.0429, 0.2152, 0.7422], ["Al", 0.6817, 0.0936, 0.8694], ["Al", 0.3125, 0.2172, 0.7933], ["N", 0.1567, 0.8224, 0.7357], ["O", 0.1015, 0.0335, 0.6969], ["O", 0.5983, 0.9681, 0.7866], ["Pr", 0.4288, 0.313, 0.7094], ["O", 0.5218, 0.0203, 0.6245], ["O", 0.3326, 0.6505, 0.6197], ["Pr", 0.5558, 0.9135, 0.933], ["Pr", 0.2822, 0.4661, 0.8609], ["O", 0.1054, 0.2022, 0.8591], ["N", 0.9563, 0.9587, 0.7536], ["Al", 0.6884, 0.697, 0.9494], ["O", 0.2554, 0.3794, 0.7223], ["O", 0.1272, 0.1931, 0.7928], ["O", 0.073, 0.4539, 0.764], ["Al", 0.6099, 0.4699, 0.7691], ["Pr", 0.9079, 0.5488, 0.7444], ["Al", 0.4884, 0.0678, 0.6621], ["Pr", 0.5174, 0.7874, 0.6765], ["O", 0.714, 0.7656, 0.9142], ["O", 0.8231, 0.6235, 0.8401], ["N", 0.2389, 0.0177, 0.7919], ["O", 0.761, 0.4824, 0.8917], ["O", 0.3307, 0.9228, 0.6767], ["Pr", 0.6007, 0.3604, 0.8575], ["Pr", 0.9862, 0.5533, 0.8617], ["O", 0.5143, 0.237, 0.669], ["O", 0.3501, 0.5721, 0.8071], ["O", 0.1322, 0.7913, 0.9671], ["O", 0.8615, 0.6694, 0.6264], ["N", 0.6544, 0.6333, 0.7902], ["O", 0.3431, 0.1743, 0.6222], ["Al", 0.175, 0.5412, 0.7952], ["O", 0.7811, 0.2664, 0.8526], ["O", 0.6415, 0.519, 0.6755], ["O", 0.1801, 0.3522, 0.6208], ["O", 0.8308, 0.6749, 0.9648], ["Al", 0.6959, 0.0417, 0.6369], ["O", 0.8182, 0.1661, 0.9661], ["Pr", 0.6944, 0.8577, 0.7548], ["O", 0.6653, 0.7713, 0.7083], ["Al", 0.3162, 0.8937, 0.8775], ["O", 0.3339, 0.1828, 0.9654], ["N", 0.3259, 0.8363, 0.9134], ["O", 0.6643, 0.3297, 0.965], ["Al", 0.1741, 0.836, 0.7759], ["O", 0.9111, 0.903, 0.8157], ["Al", 0.8406, 0.7115, 0.8065], ["Pr", 0.8455, 0.4853, 0.9382], ["O", 0.4381, 0.3108, 0.765], ["O", 0.4933, 0.0214, 0.8626], ["Al", 0.0509, 0.9928, 0.7889], ["O", 0.9807, 0.7216, 0.7849], ["O", 0.243, 0.7369, 0.8551], ["O", 0.1467, 0.321, 0.9636], ["O", 0.0131, 0.0033, 0.6252], ["Al", 0.7817, 0.1861, 0.7025], ["Pr", 0.1895, 0.5559, 0.712], ["Al", 0.4763, 0.331, 0.6417], ["O", 0.3161, 0.6621, 0.9613], ["Al", 0.4987, 0.5476, 0.8136], ["O", 0.6706, 0.8711, 0.6252], ["Al", 0.3328, 0.4875, 0.6408], ["Pr", 0.8124, 0.451, 0.66], ["N", 0.6586, 0.0661, 0.6737], ["Pr", 0.9365, 0.1753, 0.827], ["O", 0.0598, 0.63, 0.6721], ["O", 0.9689, 0.2588, 0.6947], ["O", 0.5376, 0.616, 0.8495], ["O", 0.1883, 0.8014, 0.6231]]}, "structure_after_r2scan": {"lattice_angstrom": [[9.228, 5.328, 0.0], [-9.228, 5.328, 0.0], [0.0, 0.0, 46.618]], "sites_fractional": [["Si", 0.0044, 0.4989, 0.5872], ["Si", 0.1727, 0.8266, 0.5882], ["Si", 0.005, 0.9988, 0.5898], ["Si", 0.1698, 0.3343, 0.586], ["Si", 0.3361, 0.665, 0.585], ["Si", 0.3361, 0.1686, 0.5884], ["Si", 0.5013, 0.5, 0.5866], ["Si", 0.6693, 0.8377, 0.5898], ["Si", 0.5012, 0.0029, 0.5878], ["Si", 0.6649, 0.336, 0.5873], ["Si", 0.8409, 0.6663, 0.5914], ["Si", 0.8416, 0.1718, 0.5869], ["C", 0.169, 0.6639, 0.5728], ["C", 0.3345, 0.9997, 0.5752], ["C", 0.168, 0.1655, 0.5748], ["C", 0.3367, 0.4997, 0.5726], ["C", 0.5033, 0.8362, 0.5747], ["C", 0.5004, 0.3342, 0.5732], ["C", 0.672, 0.6699, 0.5771], ["C", 0.8376, 0.0005, 0.5754], ["C", 0.6698, 0.1689, 0.5749], ["C", 0.8361, 0.5001, 0.5752], ["C", 0.0052, 0.8323, 0.5761], ["C", 0.0037, 0.3343, 0.5733], ["Si", 0.1665, 0.6661, 0.5332], ["Si", 0.3332, 0.9998, 0.5342], ["Si", 0.1666, 0.1659, 0.5342], ["Si", 0.3337, 0.4995, 0.533], ["Si", 0.5009, 0.8342, 0.5339], ["Si", 0.4996, 0.3333, 0.5335], ["Si", 0.6684, 0.6678, 0.5349], ["Si", 0.8342, 0.9996, 0.5344], ["Si", 0.667, 0.1671, 0.534], ["Si", 0.8338, 0.5004, 0.5344], ["Si", 0.0008, 0.8329, 0.5349], ["Si", 0.0003, 0.3333, 0.5333], ["C", 0.1667, 0.5, 0.5205], ["C", 0.3333, 0.8333, 0.5205], ["C", 0.1667, 1.0, 0.5205], ["C", 0.3333, 0.3333, 0.5205], ["C", 0.5, 0.6667, 0.5205], ["C", 0.5, 0.1667, 0.5205], ["C", 0.6667, 0.5, 0.5205], ["C", 0.8333, 0.8333, 0.5205], ["C", 0.6667, 1.0, 0.5205], ["C", 0.8333, 0.3333, 0.5205], ["C", 0.0, 0.6667, 0.5205], ["C", 0.0, 0.1667, 0.5205], ["Si", 0.1667, 0.5, 0.4798], ["Si", 0.3333, 0.8333, 0.4798], ["Si", 0.1667, 1.0, 0.4798], ["Si", 0.3333, 0.3333, 0.4798], ["Si", 0.5, 0.6667, 0.4798], ["Si", 0.5, 0.1667, 0.4798], ["Si", 0.6667, 0.5, 0.4798], ["Si", 0.8333, 0.8333, 0.4798], ["Si", 0.6667, 1.0, 0.4798], ["Si", 0.8333, 0.3333, 0.4798], ["Si", 0.0, 0.6667, 0.4798], ["Si", 0.0, 0.1667, 0.4798], ["C", 0.1667, 0.6667, 0.4663], ["C", 0.3333, 0.0, 0.4663], ["C", 0.1667, 0.1667, 0.4663], ["C", 0.3333, 0.5, 0.4663], ["C", 0.5, 0.8333, 0.4663], ["C", 0.5, 0.3333, 0.4663], ["C", 0.6667, 0.6667, 0.4663], ["C", 0.8333, 0.0, 0.4663], ["C", 0.6667, 0.1667, 0.4663], ["C", 0.8333, 0.5, 0.4663], ["C", 0.0, 0.8333, 0.4663], ["C", 0.0, 0.3333, 0.4663], ["Si", 0.1667, 0.6667, 0.4258], ["Si", 0.3333, 0.0, 0.4258], ["Si", 0.1667, 0.1667, 0.4258], ["Si", 0.3333, 0.5, 0.4258], ["Si", 0.5, 0.8333, 0.4258], ["Si", 0.5, 0.3333, 0.4258], ["Si", 0.6667, 0.6667, 0.4258], ["Si", 0.8333, 0.0, 0.4258], ["Si", 0.6667, 0.1667, 0.4258], ["Si", 0.8333, 0.5, 0.4258], ["Si", 0.0, 0.8333, 0.4258], ["Si", 0.0, 0.3333, 0.4258], ["C", 1.0, 0.5, 0.4124], ["C", 0.1667, 0.8333, 0.4124], ["C", 0.0, 0.0, 0.4124], ["C", 0.1667, 0.3333, 0.4124], ["C", 0.3333, 0.6667, 0.4124], ["C", 0.3333, 0.1667, 0.4124], ["C", 0.5, 0.5, 0.4124], ["C", 0.6667, 0.8333, 0.4124], ["C", 0.5, 1.0, 0.4124], ["C", 0.6667, 0.3333, 0.4124], ["C", 0.8333, 0.6667, 0.4124], ["C", 0.8333, 0.1667, 0.4124], ["Si", 1.0, 0.5, 0.3718], ["Si", 0.1667, 0.8333, 0.3718], ["Si", 0.0, 0.0, 0.3718], ["Si", 0.1667, 0.3333, 0.3718], ["Si", 0.3333, 0.6667, 0.3718], ["Si", 0.3333, 0.1667, 0.3718], ["Si", 0.5, 0.5, 0.3718], ["Si", 0.6667, 0.8333, 0.3718], ["Si", 0.5, 1.0, 0.3718], ["Si", 0.6667, 0.3333, 0.3718], ["Si", 0.8333, 0.6667, 0.3718], ["Si", 0.8333, 0.1667, 0.3718], ["C", 0.1667, 0.6667, 0.3583], ["C", 0.3333, 0.0, 0.3583], ["C", 0.1667, 0.1667, 0.3583], ["C", 0.3333, 0.5, 0.3583], ["C", 0.5, 0.8333, 0.3583], ["C", 0.5, 0.3333, 0.3583], ["C", 0.6667, 0.6667, 0.3583], ["C", 0.8333, 0.0, 0.3583], ["C", 0.6667, 0.1667, 0.3583], ["C", 0.8333, 0.5, 0.3583], ["C", 0.0, 0.8333, 0.3583], ["C", 0.0, 0.3333, 0.3583], ["H", 0.1667, 0.6667, 0.3353], ["H", 0.3333, 0.0, 0.3353], ["H", 0.1667, 0.1667, 0.3353], ["H", 0.3333, 0.5, 0.3353], ["H", 0.5, 0.8333, 0.3353], ["H", 0.5, 0.3333, 0.3353], ["H", 0.6667, 0.6667, 0.3353], ["H", 0.8333, 0.0, 0.3353], ["H", 0.6667, 0.1667, 0.3353], ["H", 0.8333, 0.5, 0.3353], ["H", 0.0, 0.8333, 0.3353], ["H", 0.0, 0.3333, 0.3353], ["Si", 0.9979, 0.4985, 0.0081], ["Si", 0.1549, 0.824, 0.0005], ["Si", 0.9978, 0.9983, 0.9997], ["Si", 0.162, 0.3296, 0.9981], ["Si", 0.3272, 0.6608, 0.9962], ["Si", 0.3315, 0.17, 0.9997], ["Si", 0.5038, 0.5032, 0.9979], ["Si", 0.6652, 0.8352, 0.0019], ["Si", 0.4897, 0.0002, 0.9995], ["Si", 0.6614, 0.3277, 0.9987], ["Si", 0.8314, 0.6715, 0.0004], ["Si", 0.8225, 0.1613, 0.0], ["C", 0.1665, 0.6639, 0.0139], ["C", 0.3235, 0.9968, 0.0131], ["C", 0.1634, 0.1668, 0.0132], ["C", 0.3304, 0.4977, 0.0112], ["C", 0.493, 0.831, 0.0118], ["C", 0.4999, 0.3347, 0.013], ["C", 0.6655, 0.668, 0.0143], ["C", 0.8321, 0.0008, 0.0141], ["C", 0.6595, 0.1635, 0.0138], ["C", 0.8303, 0.5005, 0.0125], ["C", 0.9958, 0.8322, 0.0143], ["C", 0.995, 0.3296, 0.0129], ["Si", 0.1681, 0.6668, 0.0547], ["Si", 0.3313, 0.9999, 0.0536], ["Si", 0.1666, 0.1669, 0.0535], ["Si", 0.3334, 0.4995, 0.0527], ["Si", 0.4982, 0.8323, 0.0531], ["Si", 0.4996, 0.3332, 0.0534], ["Si", 0.6665, 0.667, 0.0542], ["Si", 0.8332, 0.0, 0.0541], ["Si", 0.6644, 0.1653, 0.0538], ["Si", 0.8322, 0.5002, 0.0546], ["Si", 0.9992, 0.8339, 0.0542], ["Si", 0.9996, 0.332, 0.0545], ["C", 0.1667, 0.5, 0.0674], ["C", 0.3333, 0.8333, 0.0674], ["C", 0.1667, 1.0, 0.0674], ["C", 0.3333, 0.3333, 0.0674], ["C", 0.5, 0.6667, 0.0674], ["C", 0.5, 0.1667, 0.0674], ["C", 0.6667, 0.5, 0.0674], ["C", 0.8333, 0.8333, 0.0674], ["C", 0.6667, 1.0, 0.0674], ["C", 0.8333, 0.3333, 0.0674], ["C", 0.0, 0.6667, 0.0674], ["C", 0.0, 0.1667, 0.0674], ["Si", 0.1667, 0.5, 0.108], ["Si", 0.3333, 0.8333, 0.108], ["Si", 0.1667, 1.0, 0.108], ["Si", 0.3333, 0.3333, 0.108], ["Si", 0.5, 0.6667, 0.108], ["Si", 0.5, 0.1667, 0.108], ["Si", 0.6667, 0.5, 0.108], ["Si", 0.8333, 0.8333, 0.108], ["Si", 0.6667, 1.0, 0.108], ["Si", 0.8333, 0.3333, 0.108], ["Si", 0.0, 0.6667, 0.108], ["Si", 0.0, 0.1667, 0.108], ["C", 0.1667, 0.6667, 0.1216], ["C", 0.3333, 0.0, 0.1216], ["C", 0.1667, 0.1667, 0.1216], ["C", 0.3333, 0.5, 0.1216], ["C", 0.5, 0.8333, 0.1216], ["C", 0.5, 0.3333, 0.1216], ["C", 0.6667, 0.6667, 0.1216], ["C", 0.8333, 0.0, 0.1216], ["C", 0.6667, 0.1667, 0.1216], ["C", 0.8333, 0.5, 0.1216], ["C", 0.0, 0.8333, 0.1216], ["C", 0.0, 0.3333, 0.1216], ["Si", 0.1667, 0.6667, 0.162], ["Si", 0.3333, 0.0, 0.162], ["Si", 0.1667, 0.1667, 0.162], ["Si", 0.3333, 0.5, 0.162], ["Si", 0.5, 0.8333, 0.162], ["Si", 0.5, 0.3333, 0.162], ["Si", 0.6667, 0.6667, 0.162], ["Si", 0.8333, 0.0, 0.162], ["Si", 0.6667, 0.1667, 0.162], ["Si", 0.8333, 0.5, 0.162], ["Si", 0.0, 0.8333, 0.162], ["Si", 0.0, 0.3333, 0.162], ["C", 1.0, 0.5, 0.1754], ["C", 0.1667, 0.8333, 0.1754], ["C", 0.0, 0.0, 0.1754], ["C", 0.1667, 0.3333, 0.1754], ["C", 0.3333, 0.6667, 0.1754], ["C", 0.3333, 0.1667, 0.1754], ["C", 0.5, 0.5, 0.1754], ["C", 0.6667, 0.8333, 0.1754], ["C", 0.5, 1.0, 0.1754], ["C", 0.6667, 0.3333, 0.1754], ["C", 0.8333, 0.6667, 0.1754], ["C", 0.8333, 0.1667, 0.1754], ["Si", 1.0, 0.5, 0.216], ["Si", 0.1667, 0.8333, 0.216], ["Si", 0.0, 0.0, 0.216], ["Si", 0.1667, 0.3333, 0.216], ["Si", 0.3333, 0.6667, 0.216], ["Si", 0.3333, 0.1667, 0.216], ["Si", 0.5, 0.5, 0.216], ["Si", 0.6667, 0.8333, 0.216], ["Si", 0.5, 1.0, 0.216], ["Si", 0.6667, 0.3333, 0.216], ["Si", 0.8333, 0.6667, 0.216], ["Si", 0.8333, 0.1667, 0.216], ["C", 0.1667, 0.6667, 0.2296], ["C", 0.3333, 0.0, 0.2296], ["C", 0.1667, 0.1667, 0.2296], ["C", 0.3333, 0.5, 0.2296], ["C", 0.5, 0.8333, 0.2296], ["C", 0.5, 0.3333, 0.2296], ["C", 0.6667, 0.6667, 0.2296], ["C", 0.8333, 0.0, 0.2296], ["C", 0.6667, 0.1667, 0.2296], ["C", 0.8333, 0.5, 0.2296], ["C", 0.0, 0.8333, 0.2296], ["C", 0.0, 0.3333, 0.2296], ["H", 0.1667, 0.6667, 0.2525], ["H", 0.3333, 0.0, 0.2525], ["H", 0.1667, 0.1667, 0.2525], ["H", 0.3333, 0.5, 0.2525], ["H", 0.5, 0.8333, 0.2525], ["H", 0.5, 0.3333, 0.2525], ["H", 0.6667, 0.6667, 0.2525], ["H", 0.8333, 0.0, 0.2525], ["H", 0.6667, 0.1667, 0.2525], ["H", 0.8333, 0.5, 0.2525], ["H", 0.0, 0.8333, 0.2525], ["H", 0.0, 0.3333, 0.2525], ["Pr", 0.9529, 0.1257, 0.9334], ["Pr", 0.2401, 0.9731, 0.9371], ["O", 0.6453, 0.3438, 0.622], ["O", 0.3376, 0.3426, 0.6643], ["Pr", 0.439, 0.8078, 0.8223], ["O", 0.4825, 0.4885, 0.622], ["O", 0.0668, 0.425, 0.8276], ["O", 0.229, 0.7129, 0.7916], ["Al", 0.2135, 0.1362, 0.8796], ["Pr", 0.0869, 0.1811, 0.6603], ["Pr", 0.7463, 0.7673, 0.8657], ["O", 0.639, 0.4904, 0.7301], ["Pr", 0.5754, 0.13, 0.7628], ["Al", 0.3161, 0.8927, 0.7148], ["Al", 0.1761, 0.6301, 0.6426], ["O", 0.9987, 0.9913, 0.965], ["N", 0.2807, 0.5692, 0.6683], ["O", 0.3856, 0.3032, 0.8809], ["Pr", 0.052, 0.8331, 0.658], ["O", 0.3949, 0.7785, 0.7193], ["O", 0.712, 0.3778, 0.7754], ["O", 0.6738, 0.8358, 0.9667], ["O", 0.2196, 0.9761, 0.8789], ["O", 0.287, 0.5194, 0.905], ["Al", 0.0218, 0.8789, 0.7235], ["O", 0.7372, 0.0851, 0.9034], ["O", 0.7249, 0.9648, 0.8497], ["O", 0.4108, 0.342, 0.8197], ["O", 0.1568, 0.1287, 0.9149], ["O", 0.47, 0.0039, 0.965], ["Pr", 0.3473, 0.3695, 0.9327], ["O", 0.7469, 0.0938, 0.7367], ["Al", 0.2356, 0.6356, 0.9237], ["O", 0.0177, 0.4999, 0.6222], ["O", 0.8873, 0.7142, 0.7044], ["O", 0.4254, 0.0738, 0.7259], ["O", 0.8468, 0.1772, 0.6226], ["N", 0.5276, 0.5254, 0.962], ["O", 0.0483, 0.5484, 0.9114], ["Al", 0.697, 0.6139, 0.7007], ["O", 0.8108, 0.3536, 0.7065], ["Pr", 0.0232, 0.2033, 0.7419], ["Al", 0.6757, 0.0792, 0.8685], ["Al", 0.2967, 0.1992, 0.7929], ["N", 0.1407, 0.7994, 0.735], ["O", 0.1021, 0.0133, 0.6951], ["O", 0.5865, 0.9451, 0.7866], ["Pr", 0.4049, 0.2826, 0.7097], ["O", 0.5184, 0.0149, 0.6239], ["O", 0.3307, 0.6474, 0.62], ["Pr", 0.5617, 0.9145, 0.933], ["Pr", 0.2752, 0.4471, 0.8586], ["O", 0.1034, 0.1876, 0.8595], ["N", 0.9429, 0.9446, 0.7516], ["Al", 0.6791, 0.6919, 0.9493], ["O", 0.2358, 0.3572, 0.7216], ["O", 0.1103, 0.1748, 0.7922], ["O", 0.0545, 0.4365, 0.7633], ["Al", 0.5969, 0.4472, 0.7665], ["Pr", 0.8955, 0.5329, 0.7425], ["Al", 0.4782, 0.0566, 0.661], ["Pr", 0.5074, 0.7796, 0.6754], ["O", 0.7033, 0.7561, 0.9138], ["O", 0.8045, 0.6035, 0.8382], ["N", 0.2232, 0.0008, 0.7903], ["O", 0.7532, 0.4856, 0.8904], ["O", 0.3233, 0.9071, 0.6759], ["Pr", 0.5984, 0.3484, 0.8552], ["Pr", 0.979, 0.5405, 0.8607], ["O", 0.5055, 0.2234, 0.6701], ["O", 0.3315, 0.5464, 0.8045], ["O", 0.1265, 0.787, 0.9666], ["O", 0.8599, 0.6648, 0.6262], ["N", 0.6413, 0.6139, 0.7867], ["O", 0.3491, 0.1796, 0.623], ["Al", 0.1583, 0.5227, 0.7944], ["O", 0.766, 0.2544, 0.8521], ["O", 0.6336, 0.5004, 0.6712], ["O", 0.1759, 0.3459, 0.6211], ["O", 0.8254, 0.6756, 0.9646], ["Al", 0.6916, 0.0352, 0.6368], ["O", 0.8147, 0.1554, 0.9656], ["Pr", 0.6823, 0.8443, 0.7524], ["O", 0.6381, 0.7358, 0.7076], ["Al", 0.3121, 0.8778, 0.8766], ["O", 0.3353, 0.1814, 0.9649], ["N", 0.3329, 0.8277, 0.9126], ["O", 0.6781, 0.332, 0.9645], ["Al", 0.1605, 0.8166, 0.7753], ["O", 0.8951, 0.8845, 0.8139], ["Al", 0.8247, 0.6934, 0.8044], ["Pr", 0.8376, 0.4999, 0.9353], ["O", 0.4224, 0.2924, 0.7648], ["O", 0.4871, 0.9978, 0.8603], ["Al", 0.0355, 0.9743, 0.7869], ["O", 0.9666, 0.7041, 0.7839], ["O", 0.2296, 0.7178, 0.8551], ["O", 0.145, 0.3194, 0.9629], ["O", 0.0121, 0.9966, 0.6252], ["Al", 0.7732, 0.171, 0.7012], ["Pr", 0.1872, 0.5486, 0.7117], ["Al", 0.488, 0.3388, 0.644], ["O", 0.309, 0.6537, 0.9609], ["Al", 0.4856, 0.5316, 0.8104], ["O", 0.6659, 0.8646, 0.6253], ["Al", 0.3286, 0.4787, 0.6408], ["Pr", 0.8192, 0.4451, 0.6581], ["N", 0.6462, 0.0527, 0.6733], ["Pr", 0.9325, 0.1568, 0.8271], ["O", 0.0587, 0.6229, 0.6719], ["O", 0.9517, 0.2119, 0.6939], ["O", 0.5224, 0.6243, 0.8448], ["O", 0.1866, 0.7991, 0.6229]]}, "definitions": "The barrier for holes is the channel's valence edge less the insulator's, and that for electrons is the insulator's conduction edge less the channel's. By our own rule, the glass's valence edge passes over one filled level for every 20 anions, which in oxides usually puts it 0.2 to 0.7 eV under the highest, and with nitrogen can put it further. Its conduction edge passes over up to as many empty levels that are spread over fewer than ten atoms.", "run_times": ["r²SCAN and HSE06 on the channel's crystal in our DFT code (8 atoms): 8 s on 16 vCPUs (Intel Xeon).", "melt, quench and vibrations of the glass with PET-MAD, 6 runs (107 atoms): 2,392 to 2,461 s each on 4 vCPUs (AMD EPYC).", "r²SCAN relaxation of the glass in our DFT code, 6 runs (107 atoms): 194 to 484 s each on 16 vCPUs (AMD EPYC, Intel Xeon).", "levels of the glass in our DFT code, once with HSE06 and twice with dielectric-dependent PBE0, 6 runs (107 atoms): 194 to 352 s each on 16 vCPUs (AMD EPYC).", "melt and quench of the insulator on the channel with PET-MAD, 10 runs (281 atoms): 1,288 to 14,490 s each on 16 vCPUs (AMD EPYC).", "r²SCAN relaxation of the stack in our DFT code, 10 runs (377 atoms): 204 to 873 s each on 16 vCPUs (AMD EPYC, Intel Xeon)."]}